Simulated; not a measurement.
{"series": "Selective deposition: a molecule's loss from a layer of each inhibitor on bare Rh(111), by heat", "what_changes": "the inhibitor", "about": "These values are gathered from the members' own records, and the series may have further members that aren't given here. A pair of members is compared in the methods that have both. The methods disagree on it if two put it in opposite orders, each by more than any stated margin, and it's otherwise too close to tell if one is within that margin. Signs are counted likewise. A percentage is null where the mean size is within the margin. Agreement between methods doesn't show that they're right.", "quantities": [{"quantity": "the energy of the fastest reaction's top, from the reactants, in eV", "methods_and_checks": ["Each member is the first loss from one small, full layer, of a molecule from its better-held half (or of the nearest pairs, for a disulfide). A molecule's going back as it came is left out of the losses by heat. Which sorts were searched depends on what lies near those molecules, such as a proton of the face's, so a difference between members may be their packings' doing. A lower path, or another reaction altogether, may exist. Plane-wave PAW DFT on slabs in the DFT code. Learned potentials proposed the structures, r²SCAN+rVV10 converged them, and any other method is a single point on those. Energies have no zero-point terms. The fastest of the searched reactions is taken for each member, by transition-state theory at 250 °C and 10 Pa, so its sort can change along the series. No rate can exceed the gas's collisions with a site. A star marks what is bound to the surface, and an amorphous face is one small patch, whose sites may not be typical. A product can fall back until its by-product leaves, or until a further step uses it up, which is assumed to take a second. An H atom that splits off an arriving molecule on a metal is assumed not to return. This method's transition states missed our check against measurements: r²SCAN+rVV10 put 18 of 19, mostly of small molecules on silicon and metals, lower against the gas than experiments do, and was off by 0.38 eV on average (76% of their mean size, or 3.7 decades in a rate at 250 °C), and rev-vdW-DF2 by 0.30 eV (59%). A second check judged r²SCAN+rVV10's mean errors by pass marks that we fixed beforehand. Its measurements are mostly of small molecules, and its desorptions mostly of weakly bound ones, near 200 K. The 55 free-energy barriers to desorption from metals were 22% off, mostly too high, which passes, but is no better than guessing one value for all (rev-vdW-DF2 was 30% off, mostly too low, and misses). Without Au and Ag r²SCAN+rVV10's error is 32%, which would miss. The 31 on bare oxides and graphite were 18% off, which passes (rev-vdW-DF2 was 29% off, and misses). The 20 prefactors of desorption were 1.5 decades off, mostly too high, which only just passes, but is no better than guessing one value for all. The 16 free-energy barriers to a first reaction on metals were 26% off, mostly too low, which misses (rev-vdW-DF2 was 26% off, mostly too low, and misses). The 14 free-energy barriers to a layer's decomposition on metals were 51% off, mostly too high, which misses, and is no better than guessing one value for all (rev-vdW-DF2 was 50% off, and misses). The worst was four times too high, in a perfect layer that left its fragments no free site, and 3 more layers gave no value. The 10 chances that a precursor reacts at a collision were 4.2 decades off, too high in 8, which misses, and is no better than guessing one value for all (rev-vdW-DF2 was 4.0 decades off, too high in 8, and misses). About half of those references are our estimates from the dose that saturates a face, whereas the calculation is for its best site. The 12 chances that H₂ or CH₄ reacts at a collision with a metal were 1.6 decades off, too high in 12, which passes (rev-vdW-DF2 was 1.0 decades off, too high in 10, and passes). The 43 full layers' densities were 27% off, which misses. On metals the outcome was right for 42 of 43 molecules that react on heating, and 18 of 27 that leave whole, which misses. Another 5 of its slowest cases hadn't ended. No rate was checked for a precursor of Mo, Ru or Hf, on a native oxide, or for any precursor on a layer. These are calculated steps on ideal slabs, and no forecast of whether or where a film grows, even where the methods agree. A rule that we built on such steps called 22 of 50 published cases of selective deposition rightly (44%), where always saying “no selectivity” gets 25."], "members": [{"member": "BuSH [butanethiol]", "note": "C₄H₉S* → C₄H₉* + S*. Its top is the highest structure on the lowest way through all that DFT's search calculated, and may be no true saddle. This scission counts as the fastest, as its top is crossed far more often than any other loss is completed. The layer is crowded, in that its weakest molecule gains 1.4 eV less than a lone one in r²SCAN+rVV10. Any one molecule's loss can relieve that, so a fast loss may only thin the layer. In C₄H₉S* → C₄H₉* + S* nothing was followed to the gas. Its products were reached by no joined path, and may still lie far above their lowest places. So the molecule may decompose nearly as fast as it crosses that top. ", "r²SCAN+rVV10": 1.12, "rev-vdW-DF2": 1.24, "optB88-vdW": 1.2}, {"member": "SiMe₃(NMe₂) [(dimethylamino)trimethylsilane]", "note": "C₅H₁₄NSi* → CH₂* + C₄H₁₂NSi*. In C₅H₁₄NSi* → CH₂* + C₄H₁₂NSi* nothing was followed to the gas. Its products lie where the path ended, which may be far above their lowest places. So the molecule may decompose nearly as fast as it crosses that top. Only the scission of one of each molecule's Si–C bonds was searched. Its other bonds may part far sooner.", "r²SCAN+rVV10": 0.26, "rev-vdW-DF2": 0.22, "optB88-vdW": 0.3}], "agreement": {"margin": 0.03, "all methods": {"on_each_member's_sign": {"agree": 2, "disagree": 0}, "on_each_pair's_order": {"agree": 1, "disagree": 0}}, "rev-vdW-DF2 against r²SCAN+rVV10": {"on_each_member's_sign": {"agree": 2, "disagree": 0}, "on_each_pair's_order": {"agree": 1, "disagree": 0}, "mean_difference": 0.04, "mean_absolute_difference_as_percent_of_the_mean_size": 11.6, "mean_absolute_difference_in_changes_between_members_as_percent_of_their_mean_size": 18.6}, "optB88-vdW against r²SCAN+rVV10": {"on_each_member's_sign": {"agree": 2, "disagree": 0}, "on_each_pair's_order": {"agree": 1, "disagree": 0}, "mean_difference": 0.06, "mean_absolute_difference_as_percent_of_the_mean_size": 8.7, "mean_absolute_difference_in_changes_between_members_as_percent_of_their_mean_size": 4.7}}}]}